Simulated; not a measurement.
{"formula": "Bi2MnTe4", "space_group": "R-3m", "property": "relaxed structure and ground state", "method": {"name": "optB88-vdW", "program": "VASP 6.6.1", "in_general": "The crystal is relaxed with density functional theory in VASP, a plane-wave PAW code, using optB88-vdW, a nonlocal van der Waals functional, with spin. DFT starts from a learned potential's guess (PET-MAD or PET-OMat) where that lies near the starting structure, and from the starting structure too where the guess goes far. A few collinear magnetic orders are tried wherever a moment survives, and the relaxation keeps the starting symmetry unless such an order lowers it. All this is at 0 K, for perfectly ordered crystals, without zero-point energy, spin–orbit coupling or a Hubbard U. VASP gives the energies, forces and stresses, and our own optimiser moves the atoms and the cell, with the stress corrected for the finite cutoff.", "caveats": ["Spin–orbit coupling, which is left out, may narrow or close this gap. In our tests on 266 insulators with bismuth, pooled over methods from PBE and r²SCAN to hybrids and G₀W₀, it took 0.45 eV off the gap in the median, and up to 1.7.", "This functional's exchange is a GGA's, which makes a magnetic insulator's gap far too narrow, or closes it. In our test rev-vdW-DF2 gave NiCl₂ 1.0 eV, where HSE06 gave 4.2."]}, "notes": ["This functional's exchange is a GGA's, which makes a magnetic insulator's gap far too narrow, or closes it. In our test rev-vdW-DF2 gave NiCl₂ 1.0 eV, where HSE06 gave 4.2."], "caution": "Some of these results are doubtful; see the notes after them.", "structure": {"cell": {"a": 4.349, "c": 41.45}, "sites": [["Bi", "6c", 0, 0, 0.4222], ["Mn", "3a", 0, 0, 0], ["Te", "6c", 0, 0, 0.1314], ["Te", "6c", 0, 0, 0.2968]], "relaxed_in": "optB88-vdW", "starting_structure": "a measured one from the Crystallography Open Database", "before_relaxation": {"space_group": "R-3m", "cell": {"a": 4.334, "c": 40.91}, "sites": [["Bi", "6c", 0, 0, 0.4249], ["Mn", "3a", 0, 0, 0], ["Te", "6c", 0, 0, 0.1333], ["Te", "6c", 0, 0, 0.2944]]}}, "values": {"volume_Å3_per_atom": 32.33, "density_g_per_cm3": 7.22, "formation_energy_eV_per_atom": -0.183, "band_gap_eV": 0.55, "least_direct_gap_eV": 0.61, "magnetic_order": "antiferromagnetic", "net_spin_moment_μB_per_formula_unit": 0.0, "largest_atomic_spin_moment_μB": 4.24}, "measured": ["Measured at an unlisted temperature: a = 4.334 Å and c = 40.910 Å (Lee et al., CrystEngComm, 2013; COD 7210230). The relaxed volume is 2.0% larger. In the measured cell, the relaxed fractional coordinates put every atom within 0.11 Å of its measured place."], "notes_on_the_results": {"notes": ["Relaxed Bi₂MnTe₄: space group R-3m, 7 atoms in the primitive cell, 32.33 Å³ per atom, 7.22 g/cm³", "Neighbours: Bi has 6 Te (3 at 3.07 and 3 at 3.32 Å) [BiTe₆ octahedron, angles 82 to 94°]. Mn has 6 Te at 2.93 Å [MnTe₆ octahedron, angles 84 to 96°]. Te1 has 3 Bi at 3.07 Å. Te2 has 3 Mn at 2.93 Å and 3 Bi at 3.32 Å.", "The strongest bonds, judged by their lengths, form layers, and the shortest contact between those is Te–Te at 3.85 Å.", "DFT ends in this structure both from the starting structure and from a learned potential's guess.", "Formation energy: −0.183 eV per atom, from rhombohedral Bi (space group R-3m), antiferromagnetic γ-Mn (space group I4/mmm, not its usual form) and trigonal Te (space group P3_121).", "Magnetism: antiferromagnetic, with no net moment. Spins are opposed in 2/3 of the Mn–Mn pairs at 4.35 Å. The spins form alternating (101) layers, 3.8 Å apart. The moments within atomic spheres, whose radii are about 0.4 of each atom's shortest bond and so grow with it, are Mn ±4.24 μB.", "This is the lowest state found from four collinear starts. On the structure relaxed from parallel spins, rougher runs with fewer k-points give the states these energies in meV per Mn, by the share of Mn–Mn pairs that are opposed: this order (2/3 at 4.35 Å and 1/3 at 14.15 Å), −16.3; 2/3 at 4.35 Å and 2/3 at 14.15 Å, −15.6; none at 4.35 Å and all at 14.15 Å, −1.7; parallel, 0. With each relaxed and with the full k-points, this state lies 17.6 meV per Mn below parallel spins.", "By our own fit to the orders' energies, the Mn–Mn pairs at 4.35 Å favour opposed spins, yet this order has 1/3 of them parallel. So a non-collinear order, which this search leaves out, may be lower.", "This order strains the crystal by up to 0.2% and shifts atoms by up to 0.01 Å, which is averaged out in the structure above. Before that averaging, Mn has 6 Te (4 at 2.92 and 2 at 2.95 Å).", "Band gap (optB88-vdW): 0.55 eV, indirect. The least direct gap is 0.61 eV. That is in the zone of the magnetic cell, which is twice as large as the crystal's primitive cell and folds its bands. Spin–orbit coupling, which is left out, may narrow or close this gap. In our tests on 266 insulators with bismuth, pooled over methods from PBE and r²SCAN to hybrids and G₀W₀, it took 0.45 eV off the gap in the median, and up to 1.7."], "on_the_method": {"caveats": ["By our own fit to the orders' energies, the Mn–Mn pairs at 4.35 Å favour opposed spins, yet this order has 1/3 of them parallel. So a non-collinear order, which this search leaves out, may be lower."]}}, "run_times": {"this_calculation": ["VASP, optB88-vdW single point, 12 runs (spin-polarised): from 29 s (7 atoms, 25 k-points, light settings) to 5.5 min (14 atoms, 64 k-points, light settings) on 16 vCPUs, summing to 19 min.", "The learned potential PET-OMat, finite-difference Hessian to precondition DFT's relaxation, 7 runs: from 9 s (7 atoms) to 12 s (14 atoms) on 4 vCPUs (AMD EPYC), summing to 74 s.", "VASP, optB88-vdW relaxation, 7 runs (spin-polarised): from 99 s (7 atoms, 49 k-points, 3 steps) to 18 min (14 atoms, 36 k-points, 5 steps) on 16 vCPUs, summing to 61 min.", "VASP, optB88-vdW single point with band energies (14 atoms, 64 k-points, bands at 149 k-points, spin-polarised): 28 min on 16 vCPUs (Intel Xeon).", "Together these used 29 vCPU-hours."]}}